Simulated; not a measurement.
{"formula": "CaMnCoGe2", "space_group": "I-4m2", "property": "Bader charges", "method": {"name": "r²SCAN, with Bader's analysis of the density", "program": "our DFT code", "known_error": "In our tests on over 100 crystals, our DFT code's and VASP's mean charges of an element differed by 0.01 e in the median, and by about 0.3 e at most, in perchlorates, where our DFT code's match a calculation with all the electrons."}, "notes": ["A Bader charge is not an oxidation state: in a salt it's usually smaller, and in an alloy it also counts how the atoms share the space.", "Our own script averages the atoms' charges, and gives any maximum of the density on a bond between two like atoms of a non-metal or metalloid to those atoms.", "Electrons between the atoms, as in an electride, count as an atom's unless the density has a maximum there.", "The remaining notes are on the crystal's structure and ground state.", "r²SCAN puts the magnetic metals Cr, Fe and Co too low in energy beside many of their compounds, so one that has been made can seem unstable, most of all where that element is among its competing phases.", "r²SCAN can give a metal moments that are too large, or that the real one lacks, and can choose the wrong order."], "structure": {"cell": {"a": 4.064, "c": 10.492}, "sites": [["Ca", "2a", 0, 0, 0], ["Mn", "2c", 0, 0.5, 0.25], ["Co", "2d", 0, 0.5, 0.75], ["Ge", "4e", 0, 0, 0.376]], "relaxed_in": "r²SCAN", "starting_structure": "a calculated one from the Alexandria database"}, "values": {"mean_charges_e": {"Ca": 1.4, "Mn": 0.47, "Co": -0.19, "Ge": -0.84}, "mean_basin_volumes_Å3": {"Ca": 13.4, "Mn": 13.6, "Co": 15.4, "Ge": 22.1}}, "ground_state": {"method": "r²SCAN", "program": "our DFT code", "energy_above_hull_meV_per_atom": 48, "magnetic_order": "ferrimagnetic"}, "run_times": {"this_property": ["Our DFT code, r²SCAN single point with Bader charges (5 atoms, 972 k-points, spin-polarised): 45 s on 4 vCPUs (AMD EPYC)."]}}